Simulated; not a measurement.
{"material": "WS₂ on MoS₂, antiparallel, in a vertical field", "series": ["WS₂ on MoS₂, antiparallel: the vertical field changes"], "method": "Plane-wave PAW DFT in VASP, for free-standing layers, in r²SCAN+rVV10, rev-vdW-DF2 and LDA at 380 eV and 12×12 k-points. Each method's structures were relaxed with no field or carriers, and their atoms are held, so only the electrons respond. A uniform field is applied across the layers, with a dipole correction. The stated field is the one in the vacuum, which is D/ε₀, and is positive upward. HSE06 gives single points on the r²SCAN+rVV10 structures, at 350 eV and 9×9 k-points. Levels are generalised Kohn–Sham ones, on the mesh and the lines of symmetry, or for HSE06 on its mesh and at the main method's edges and valleys. There is no spin or spin–orbit coupling. Each layer's type of structure is assumed, and it may never have been made in that form. The layers are strained to one lattice, with no moiré. The FFT grids are set by hand, so that compared runs share them, and VASP warns wherever one is under its accurate size.", "definitions": "A stacking's letters are its planes' sites from the bottom, with capitals for the anions and a space between layers. Two layers are parallel if the sites run the same way from the first plane of each to its second. In the eclipsed stacking the facing anions lie over each other, and the hollow ones are a third and two thirds of the cell's long diagonal from it. The bridge lies midway between the hollows. The potential's step is the electrostatic potential in the vacuum above less that below, and so is positive where the dipole points up. Here the applied field's own drop is taken out, so the step has the layers' own dipole and the induced one. The screened thickness is the step's slope against the field, which for a uniform slab is its thickness times 1 − 1/ε. A gap is null where it wasn't calculated, or where the vacuum's own levels come near the conduction edge. Each list runs over the stated points.", "known_errors": ["The response to a field wasn't checked against measurements. With no field, r²SCAN+rVV10's steps are 10% off measured ones in bilayers and 20% in thicker stacks, for BN and dichalcogenides. It puts MoS₂'s above those of WS₂, MoSe₂ and WSe₂, where the one study of all four puts it lowest.", "With the atoms held, the lattice's own response is missing.", "Band edges and gaps weren't checked against measurements. These methods' gaps, HSE06's included, are usually under a free layer's quasiparticle gap."], "fields_V_per_nm": [-2, -1, -0.4, 0, 0.4, 1, 2], "first hollow (AbA BaB)": {"potential's_step_mV": {"r²SCAN+rVV10": [-2007.7, -988.3, -376.7, 31.1, 438.8, 1050.8, 2071.1], "LDA": [-2028.0, -993.7, -373.2, 40.5, 454.1, 1074.9, 2109.8], "HSE06": [-1994.6, null, null, 23.5, null, null, 2043.0]}, "screened_thickness_A": {"r²SCAN+rVV10": 10.2, "LDA": 10.34, "HSE06": 10.09}, "gap_eV": {"r²SCAN+rVV10": [1.371, 1.313, 1.275, 1.247, 1.219, 1.173, 1.093], "LDA": [1.242, 1.234, 1.225, 1.217, 1.207, 1.191, 1.157], "HSE06": [1.771, null, null, 1.634, null, null, 1.464]}}, "second hollow (AbA CbC)": {"potential's_step_mV": {"r²SCAN+rVV10": [-2009.9, -990.1, -378.3, 29.6, 437.4, 1049.6, 2070.2], "LDA": [-2033.8, -997.9, -376.4, 37.9, 452.1, 1073.8, 2110.5], "HSE06": [-1996.4, null, null, 21.7, null, null, 2040.5]}, "screened_thickness_A": {"r²SCAN+rVV10": 10.2, "LDA": 10.36, "HSE06": 10.09}, "gap_eV": {"r²SCAN+rVV10": [1.391, 1.331, 1.29, 1.261, 1.231, 1.183, 1.097], "LDA": [1.365, 1.356, 1.341, 1.32, 1.298, 1.264, 1.204], "HSE06": [1.794, null, null, 1.65, null, null, 1.469]}}, "energies_meV_per_cell": {"the second hollow (AbA CbC) over the first hollow (AbA BaB)": {"r²SCAN+rVV10": [16.25, 16.26, 16.26, 16.26, 16.27, 16.27, 16.27], "LDA": [27.52, 27.55, 27.56, 27.56, 27.57, 27.57, 27.57]}, "the bridge over the first hollow (AbA BaB)": {"r²SCAN+rVV10": [19.89, 19.91, 19.93, 19.93, 19.94, 19.95, 19.96], "LDA": [27.38, 27.43, 27.46, 27.47, 27.48, 27.49, 27.5]}}, "r²SCAN+rVV10_structure_of_the_first_hollow": {"cell_A": [[2.7473, -1.5861, 0.0], [2.7473, 1.5861, 0.0], [0.0, 0.0, 24.0]], "fractional_positions": {"S": "0.0000 0.0000 0.3046; 0.0000 0.0000 0.4345; 0.3333 0.3333 0.5649; 0.3333 0.3333 0.6954", "Mo": "0.3333 0.3333 0.3696", "W": "0.0000 0.0000 0.6302"}}, "run_times": ["r²SCAN+rVV10 relaxation in VASP, 8 runs (3 to 6 atoms): 62 to 356 s each on 8 vCPUs (AMD EPYC).", "r²SCAN+rVV10 relaxation in VASP, 5 runs (3 to 6 atoms): 91 to 347 s each on 16 vCPUs (AMD EPYC).", "r²SCAN+rVV10 single point and bands in a field in VASP, 12 runs (6 atoms): 104 to 217 s each on 16 vCPUs (AMD EPYC, Intel Xeon).", "r²SCAN+rVV10 single point and bands in VASP, 2 runs (6 atoms): 179 to 229 s each on 16 vCPUs (AMD EPYC, Intel Xeon).", "r²SCAN+rVV10 single point and bands in a field in VASP, 6 runs (6 atoms): 108 to 208 s each on 32 vCPUs (AMD EPYC, Intel Xeon).", "r²SCAN+rVV10 single point and bands in VASP (6 atoms): 192 s on 32 vCPUs (AMD EPYC).", "rev-vdW-DF2 relaxation in VASP, 11 runs (3 to 6 atoms): 27 to 181 s each on 8 vCPUs (AMD EPYC, Intel Xeon).", "rev-vdW-DF2 single point and bands in a field in VASP, 12 runs (6 atoms): 83 to 253 s each on 8 vCPUs (AMD EPYC, Intel Xeon).", "rev-vdW-DF2 single point and bands in VASP, 2 runs (6 atoms): 168 s each on 8 vCPUs (AMD EPYC).", "rev-vdW-DF2 single point and bands in a field in VASP, 6 runs (6 atoms): 75 to 159 s each on 16 vCPUs (AMD EPYC).", "rev-vdW-DF2 single point and bands in VASP (6 atoms): 90 s on 16 vCPUs (AMD EPYC).", "LDA relaxation in VASP, 11 runs (3 to 6 atoms): 23 to 223 s each on 8 vCPUs (AMD EPYC, Intel Xeon).", "LDA single point and bands in a field in VASP, 12 runs (6 atoms): 72 to 244 s each on 8 vCPUs (AMD EPYC).", "LDA single point and bands in VASP, 2 runs (6 atoms): 165 to 181 s each on 8 vCPUs (AMD EPYC).", "LDA single point and bands in a field in VASP, 6 runs (6 atoms): 69 to 178 s each on 16 vCPUs (AMD EPYC).", "LDA single point and bands in VASP (6 atoms): 153 s on 16 vCPUs (AMD EPYC).", "HSE06-D3(BJ) single point in VASP, 6 runs (6 atoms): 874 to 1,766 s each on 32 vCPUs (AMD EPYC, Intel Xeon)."]}